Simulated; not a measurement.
{"material": "amorphous Ge₀.₇Si₀.₃O₂ on GaN", "family": "amorphous insulators on GaN and silicon carbide", "design": {"channel": "GaN", "host": "Ge", "guest": "Si", "share": 0.3, "nitrogen": 0}, "what": "one periodic stack of amorphous Ge₀.₇Si₀.₃O₂ and GaN(0001), with two interfaces", "formula": "Ga120Ge28H18N120O89Si12", "method": "Quenched from the melt with the learned potential PET-MAD, and partly relaxed in r²SCAN with the channel's inner planes held. The barriers use this stack's line-up, HSE06 edges for the channel, and dielectric-dependent PBE0 edges for the vibrating glass. The channel is two mirrored halves, whose backs are capped with hydrogen and face each other across a gap.", "check_against_measurements": {"summary": "Barriers for holes were compared with 18 photoemission values from three groups, mostly of simple oxides on GaN. A change of insulator within one group's values was 0.63 eV off, against 1.03 eV for predicting no change, but among the metal oxides alone it was hardly better than predicting no change. Barriers for electrons failed the same check (1.6 eV off, no better than no change), and oxynitrides, the interface's own dipole and the other properties are unchecked.", "properties": {"barrier for holes": {"bar": "missed, with an error in a change of 0.63 eV, where 0.5 was allowed and predicting no change gives 1.03", "least_change_taken_as_resolved": "0.65 eV"}}, "failed": {"barrier for electrons": "an error in a change of 1.63 eV, against a bar of 0.50 and 1.60 for predicting no change"}}, "caveats": ["The hybrid's gaps of these glasses can miss those of real films by about 2 eV either way. Silica's is 9.9 eV against a measured 8.9 (Afanas'ev and Stesmans, 2000), and MgO's barriers on GaN are 2.3 eV for holes and 0.1 for electrons, against a measured 1.2 and 2.8 (Supardan and colleagues, 2019)."], "caution": "Some of these results are doubtful; see the notes after them.", "quench_ps": 13.8, "barriers_ev": {"electrons": 1.482, "holes": 2.813}, "r2scan_gap_at_one_k_point_ev": 2.303, "largest_force_left_ev_angstrom": 0.051, "structure_from_learned_potential": {"lattice_angstrom": [[9.567, 5.524, 0.0], [-9.567, 5.524, 0.0], [0.0, 0.0, 49.107]], "sites_fractional": [["Ga", 0.9953, 0.5031, 0.5731], ["Ga", 0.167, 0.8312, 0.57], ["Ga", 0.9996, 0.9934, 0.5763], ["Ga", 0.1656, 0.336, 0.5696], ["Ga", 0.3334, 0.6692, 0.5703], ["Ga", 0.3377, 0.1677, 0.57], ["Ga", 0.4885, 0.4912, 0.5711], ["Ga", 0.6774, 0.8281, 0.5722], ["Ga", 0.4988, 0.9953, 0.5722], ["Ga", 0.6681, 0.3345, 0.5693], ["Ga", 0.8414, 0.6717, 0.5717], ["Ga", 0.836, 0.1643, 0.5706], ["N", 0.1634, 0.6632, 0.5581], ["N", 0.3372, 0.001, 0.5575], ["N", 0.1677, 0.1673, 0.5598], ["N", 0.3307, 0.5015, 0.5572], ["N", 0.5082, 0.8326, 0.559], ["N", 0.5007, 0.3322, 0.5577], ["N", 0.661, 0.6538, 0.5592], ["N", 0.838, 0.9993, 0.5585], ["N", 0.6669, 0.1649, 0.5595], ["N", 0.8308, 0.4968, 0.5569], ["N", 0.0041, 0.8372, 0.5578], ["N", 0.9995, 0.3363, 0.558], ["Ga", 0.1652, 0.6654, 0.5186], ["Ga", 0.334, 0.9999, 0.5183], ["Ga", 0.1655, 0.1655, 0.5193], ["Ga", 0.333, 0.5003, 0.518], ["Ga", 0.5019, 0.8335, 0.519], ["Ga", 0.5001, 0.3334, 0.518], ["Ga", 0.6661, 0.6648, 0.5191], ["Ga", 0.8347, 0.9996, 0.519], ["Ga", 0.6668, 0.166, 0.5189], ["Ga", 0.8338, 0.5, 0.5181], ["Ga", 0.0005, 0.8347, 0.5187], ["Ga", 0.9998, 0.3345, 0.5186], ["N", 0.0, 0.5, 0.5054], ["N", 0.1667, 0.8333, 0.5054], ["N", 0.0, 0.0, 0.5054], ["N", 0.1667, 0.3333, 0.5054], ["N", 0.3333, 0.6667, 0.5054], ["N", 0.3333, 0.1667, 0.5054], ["N", 0.5, 0.5, 0.5054], ["N", 0.6667, 0.8333, 0.5054], ["N", 0.5, 0.0, 0.5054], ["N", 0.6667, 0.3333, 0.5054], ["N", 0.8333, 0.6667, 0.5054], ["N", 0.8333, 0.1667, 0.5054], ["Ga", 0.0, 0.5, 0.4656], ["Ga", 0.1667, 0.8333, 0.4656], ["Ga", 0.0, 0.0, 0.4656], ["Ga", 0.1667, 0.3333, 0.4656], ["Ga", 0.3333, 0.6667, 0.4656], ["Ga", 0.3333, 0.1667, 0.4656], ["Ga", 0.5, 0.5, 0.4656], ["Ga", 0.6667, 0.8333, 0.4656], ["Ga", 0.5, 0.0, 0.4656], ["Ga", 0.6667, 0.3333, 0.4656], ["Ga", 0.8333, 0.6667, 0.4656], ["Ga", 0.8333, 0.1667, 0.4656], ["N", 0.1667, 0.6667, 0.4525], ["N", 0.3333, 1.0, 0.4525], ["N", 0.1667, 0.1667, 0.4525], ["N", 0.3333, 0.5, 0.4525], ["N", 0.5, 0.8333, 0.4525], ["N", 0.5, 0.3333, 0.4525], ["N", 0.6667, 0.6667, 0.4525], ["N", 0.8333, 1.0, 0.4525], ["N", 0.6667, 0.1667, 0.4525], ["N", 0.8333, 0.5, 0.4525], ["N", 0.0, 0.8333, 0.4525], ["N", 1.0, 0.3333, 0.4525], ["Ga", 0.1667, 0.6667, 0.4127], ["Ga", 0.3333, 1.0, 0.4127], ["Ga", 0.1667, 0.1667, 0.4127], ["Ga", 0.3333, 0.5, 0.4127], ["Ga", 0.5, 0.8333, 0.4127], ["Ga", 0.5, 0.3333, 0.4127], ["Ga", 0.6667, 0.6667, 0.4127], ["Ga", 0.8333, 1.0, 0.4127], ["Ga", 0.6667, 0.1667, 0.4127], ["Ga", 0.8333, 0.5, 0.4127], ["Ga", 0.0, 0.8333, 0.4127], ["Ga", 1.0, 0.3333, 0.4127], ["N", 0.0, 0.5, 0.3997], ["N", 0.1667, 0.8333, 0.3997], ["N", 0.0, 0.0, 0.3997], ["N", 0.1667, 0.3333, 0.3997], ["N", 0.3333, 0.6667, 0.3997], ["N", 0.3333, 0.1667, 0.3997], ["N", 0.5, 0.5, 0.3997], ["N", 0.6667, 0.8333, 0.3997], ["N", 0.5, 0.0, 0.3997], ["N", 0.6667, 0.3333, 0.3997], ["N", 0.8333, 0.6667, 0.3997], ["N", 0.8333, 0.1667, 0.3997], ["Ga", 0.0, 0.5, 0.3598], ["Ga", 0.1667, 0.8333, 0.3598], ["Ga", 0.0, 0.0, 0.3598], ["Ga", 0.1667, 0.3333, 0.3598], ["Ga", 0.3333, 0.6667, 0.3598], ["Ga", 0.3333, 0.1667, 0.3598], ["Ga", 0.5, 0.5, 0.3598], ["Ga", 0.6667, 0.8333, 0.3598], ["Ga", 0.5, 0.0, 0.3598], ["Ga", 0.6667, 0.3333, 0.3598], ["Ga", 0.8333, 0.6667, 0.3598], ["Ga", 0.8333, 0.1667, 0.3598], ["N", 0.1667, 0.6667, 0.3468], ["N", 0.3333, 1.0, 0.3468], ["N", 0.1667, 0.1667, 0.3468], ["N", 0.3333, 0.5, 0.3468], ["N", 0.5, 0.8333, 0.3468], ["N", 0.5, 0.3333, 0.3468], ["N", 0.6667, 0.6667, 0.3468], ["N", 0.8333, 1.0, 0.3468], ["N", 0.6667, 0.1667, 0.3468], ["N", 0.8333, 0.5, 0.3468], ["N", 0.0, 0.8333, 0.3468], ["N", 1.0, 0.3333, 0.3468], ["H", 0.3333, 1.0, 0.326], ["H", 0.1667, 0.1667, 0.326], ["H", 0.3333, 0.5, 0.326], ["H", 0.5, 0.8333, 0.326], ["H", 0.6667, 0.6667, 0.326], ["H", 0.6667, 0.1667, 0.326], ["H", 0.8333, 0.5, 0.326], ["H", 0.0, 0.8333, 0.326], ["H", 1.0, 0.3333, 0.326], ["Ga", 0.003, 0.5017, 0.9997], ["Ga", 0.1766, 0.8376, 0.0009], ["Ga", 0.0059, 0.0014, 0.9995], ["Ga", 0.166, 0.3322, 0.0039], ["Ga", 0.3402, 0.6692, 0.0002], ["Ga", 0.342, 0.174, 0.0006], ["Ga", 0.5077, 0.504, 0.0021], ["Ga", 0.6738, 0.8401, 0.9998], ["Ga", 0.5083, 0.0028, 0.9978], ["Ga", 0.6748, 0.3368, 0.0003], ["Ga", 0.8448, 0.6731, 0.9997], ["Ga", 0.8427, 0.172, 0.9991], ["N", 0.172, 0.6672, 0.0127], ["N", 0.3445, 0.0079, 0.0122], ["N", 0.1733, 0.1652, 0.014], ["N", 0.3385, 0.5003, 0.0135], ["N", 0.5043, 0.836, 0.0134], ["N", 0.5092, 0.3381, 0.0133], ["N", 0.6762, 0.6723, 0.0121], ["N", 0.8421, 0.0043, 0.0133], ["N", 0.6726, 0.1712, 0.0126], ["N", 0.8365, 0.5047, 0.0131], ["N", 0.0068, 0.8352, 0.0136], ["N", 0.0017, 0.3378, 0.0144], ["Ga", 0.1671, 0.6662, 0.0525], ["Ga", 0.3357, 0.0013, 0.0523], ["Ga", 0.1671, 0.1651, 0.0533], ["Ga", 0.334, 0.5006, 0.0533], ["Ga", 0.5007, 0.8343, 0.0526], ["Ga", 0.5014, 0.3335, 0.0532], ["Ga", 0.6691, 0.6687, 0.0526], ["Ga", 0.8348, 0.001, 0.0525], ["Ga", 0.6673, 0.1668, 0.0522], ["Ga", 0.8337, 0.5007, 0.0528], ["Ga", 0.0007, 0.8337, 0.0529], ["Ga", 0.9987, 0.3334, 0.0533], ["N", 0.0, 0.5, 0.0659], ["N", 0.1667, 0.8333, 0.0659], ["N", 0.0, 0.0, 0.0659], ["N", 0.1667, 0.3333, 0.0659], ["N", 0.3333, 0.6667, 0.0659], ["N", 0.3333, 0.1667, 0.0659], ["N", 0.5, 0.5, 0.0659], ["N", 0.6667, 0.8333, 0.0659], ["N", 0.5, 0.0, 0.0659], ["N", 0.6667, 0.3333, 0.0659], ["N", 0.8333, 0.6667, 0.0659], ["N", 0.8333, 0.1667, 0.0659], ["Ga", 0.0, 0.5, 0.1058], ["Ga", 0.1667, 0.8333, 0.1058], ["Ga", 0.0, 0.0, 0.1058], ["Ga", 0.1667, 0.3333, 0.1058], ["Ga", 0.3333, 0.6667, 0.1058], ["Ga", 0.3333, 0.1667, 0.1058], ["Ga", 0.5, 0.5, 0.1058], ["Ga", 0.6667, 0.8333, 0.1058], ["Ga", 0.5, 0.0, 0.1058], ["Ga", 0.6667, 0.3333, 0.1058], ["Ga", 0.8333, 0.6667, 0.1058], ["Ga", 0.8333, 0.1667, 0.1058], ["N", 0.1667, 0.6667, 0.1188], ["N", 0.3333, 1.0, 0.1188], ["N", 0.1667, 0.1667, 0.1188], ["N", 0.3333, 0.5, 0.1188], ["N", 0.5, 0.8333, 0.1188], ["N", 0.5, 0.3333, 0.1188], ["N", 0.6667, 0.6667, 0.1188], ["N", 0.8333, 1.0, 0.1188], ["N", 0.6667, 0.1667, 0.1188], ["N", 0.8333, 0.5, 0.1188], ["N", 0.0, 0.8333, 0.1188], ["N", 1.0, 0.3333, 0.1188], ["Ga", 0.1667, 0.6667, 0.1587], ["Ga", 0.3333, 1.0, 0.1587], ["Ga", 0.1667, 0.1667, 0.1587], ["Ga", 0.3333, 0.5, 0.1587], ["Ga", 0.5, 0.8333, 0.1587], ["Ga", 0.5, 0.3333, 0.1587], ["Ga", 0.6667, 0.6667, 0.1587], ["Ga", 0.8333, 1.0, 0.1587], ["Ga", 0.6667, 0.1667, 0.1587], ["Ga", 0.8333, 0.5, 0.1587], ["Ga", 0.0, 0.8333, 0.1587], ["Ga", 1.0, 0.3333, 0.1587], ["N", 0.0, 0.5, 0.1717], ["N", 0.1667, 0.8333, 0.1717], ["N", 0.0, 0.0, 0.1717], ["N", 0.1667, 0.3333, 0.1717], ["N", 0.3333, 0.6667, 0.1717], ["N", 0.3333, 0.1667, 0.1717], ["N", 0.5, 0.5, 0.1717], ["N", 0.6667, 0.8333, 0.1717], ["N", 0.5, 0.0, 0.1717], ["N", 0.6667, 0.3333, 0.1717], ["N", 0.8333, 0.6667, 0.1717], ["N", 0.8333, 0.1667, 0.1717], ["Ga", 0.0, 0.5, 0.2116], ["Ga", 0.1667, 0.8333, 0.2116], ["Ga", 0.0, 0.0, 0.2116], ["Ga", 0.1667, 0.3333, 0.2116], ["Ga", 0.3333, 0.6667, 0.2116], ["Ga", 0.3333, 0.1667, 0.2116], ["Ga", 0.5, 0.5, 0.2116], ["Ga", 0.6667, 0.8333, 0.2116], ["Ga", 0.5, 0.0, 0.2116], ["Ga", 0.6667, 0.3333, 0.2116], ["Ga", 0.8333, 0.6667, 0.2116], ["Ga", 0.8333, 0.1667, 0.2116], ["N", 0.1667, 0.6667, 0.2246], ["N", 0.3333, 1.0, 0.2246], ["N", 0.1667, 0.1667, 0.2246], ["N", 0.3333, 0.5, 0.2246], ["N", 0.5, 0.8333, 0.2246], ["N", 0.5, 0.3333, 0.2246], ["N", 0.6667, 0.6667, 0.2246], ["N", 0.8333, 1.0, 0.2246], ["N", 0.6667, 0.1667, 0.2246], ["N", 0.8333, 0.5, 0.2246], ["N", 0.0, 0.8333, 0.2246], ["N", 1.0, 0.3333, 0.2246], ["H", 0.3333, 1.0, 0.2454], ["H", 0.1667, 0.1667, 0.2454], ["H", 0.3333, 0.5, 0.2454], ["H", 0.5, 0.8333, 0.2454], ["H", 0.6667, 0.6667, 0.2454], ["H", 0.6667, 0.1667, 0.2454], ["H", 0.8333, 0.5, 0.2454], ["H", 0.0, 0.8333, 0.2454], ["H", 1.0, 0.3333, 0.2454], ["Si", 0.6938, 0.5222, 0.7623], ["O", 0.2367, 0.6909, 0.8396], ["Ge", 0.3042, 0.7114, 0.8726], ["O", 0.7537, 0.5979, 0.7331], ["O", 0.6469, 0.3793, 0.698], ["Si", 0.9854, 0.3054, 0.6212], ["O", 0.0414, 0.0842, 0.6892], ["Si", 0.0076, 0.4849, 0.8886], ["O", 0.4757, 0.0414, 0.7669], ["O", 0.6921, 0.5288, 0.9235], ["O", 0.8937, 0.6817, 0.9593], ["Si", 0.5194, 0.9286, 0.7562], ["O", 0.7534, 0.6086, 0.6395], ["O", 0.3048, 0.4207, 0.9294], ["O", 0.0287, 0.2539, 0.8396], ["Ge", 0.9244, 0.6508, 0.7215], ["O", 0.1712, 0.1373, 0.9222], ["O", 0.9934, 0.285, 0.6538], ["O", 0.3098, 0.6687, 0.6068], ["O", 0.1036, 0.2046, 0.7902], ["O", 0.2807, 0.0787, 0.8768], ["O", 0.8181, 0.8722, 0.6576], ["Si", 0.7694, 0.1561, 0.7296], ["O", 0.8224, 0.5084, 0.7762], ["Ge", 0.6776, 0.659, 0.9054], ["O", 0.4605, 0.3081, 0.9098], ["O", 0.5987, 0.8696, 0.7762], ["O", 0.8765, 0.1622, 0.607], ["Si", 0.7771, 0.2543, 0.7877], ["O", 0.4095, 0.4217, 0.6055], ["Ge", 0.1034, 0.2448, 0.6728], ["Si", 0.289, 0.4108, 0.7202], ["Ge", 0.0088, 0.6114, 0.7759], ["O", 0.7073, 0.0139, 0.9143], ["O", 0.4408, 0.8333, 0.6565], ["O", 0.3694, 0.7945, 0.7492], ["Ge", 0.0701, 0.6738, 0.84], ["O", 0.6751, 0.3738, 0.96], ["O", 0.3762, 0.1617, 0.6094], ["Ge", 0.7992, 0.9598, 0.8937], ["O", 0.7642, 0.2509, 0.7545], ["O", 0.6306, 0.6403, 0.6855], ["O", 0.2198, 0.2991, 0.8757], ["O", 0.9606, 0.4731, 0.9638], ["Ge", 0.8337, 0.5112, 0.6257], ["Si", 0.2962, 0.6309, 0.7574], ["O", 0.8205, 0.8809, 0.7176], ["O", 0.3472, 0.6552, 0.9631], ["O", 0.1514, 0.3605, 0.6095], ["O", 0.6701, 0.3663, 0.6093], ["O", 0.0147, 0.9758, 0.9625], ["O", 0.1103, 0.2755, 0.9691], ["O", 0.5054, 0.9794, 0.6089], ["O", 0.3497, 0.5378, 0.6483], ["O", 0.9644, 0.085, 0.8829], ["Ge", 0.5553, 0.7039, 0.7891], ["O", 0.2333, 0.2679, 0.6494], ["O", 0.9041, 0.4928, 0.9112], ["O", 0.0332, 0.696, 0.8069], ["O", 0.0364, 0.7301, 0.7487], ["Si", 0.5922, 0.7303, 0.8558], ["O", 0.3674, 0.2469, 0.963], ["O", 0.8232, 0.8271, 0.5978], ["Ge", 0.8013, 0.7829, 0.6883], ["O", 0.9378, 0.7447, 0.6919], ["Si", 0.1946, 0.1818, 0.7666], ["Si", 0.2985, 0.402, 0.6286], ["O", 0.0834, 0.0357, 0.612], ["O", 0.9641, 0.5213, 0.8589], ["O", 0.5625, 0.3632, 0.7586], ["Ge", 0.5347, 0.3822, 0.9419], ["O", 0.6357, 0.247, 0.8001], ["O", 0.6272, 0.0046, 0.731], ["O", 0.9304, 0.6366, 0.6015], ["O", 0.8034, 0.1249, 0.7982], ["O", 0.6432, 0.629, 0.8705], ["O", 0.4395, 0.6807, 0.8686], ["O", 0.5038, 0.3827, 0.6523], ["O", 0.089, 0.0468, 0.7474], ["O", 0.0799, 0.8438, 0.9135], ["O", 0.3364, 0.871, 0.8866], ["O", 0.5374, 0.6762, 0.9182], ["O", 0.7803, 0.2241, 0.6998], ["Ge", 0.5586, 0.4589, 0.6848], ["O", 0.8248, 0.1528, 0.9628], ["Ge", 0.9828, 0.2383, 0.8059], ["O", 0.937, 0.506, 0.7109], ["O", 0.532, 0.0076, 0.961], ["Ge", 0.4957, 0.2034, 0.7761], ["Ge", 0.4428, 0.9787, 0.6413], ["O", 0.3764, 0.6029, 0.7826], ["Ge", 0.9722, 0.0426, 0.7227], ["O", 0.8216, 0.8269, 0.9092], ["Ge", 0.052, 0.8547, 0.9479], ["Ge", 0.2204, 0.2604, 0.9476], ["Ge", 0.803, 0.3847, 0.6897], ["Ge", 0.2092, 0.998, 0.6222], ["O", 0.411, 0.4014, 0.7044], ["O", 0.6715, 0.8493, 0.9629], ["O", 0.5209, 0.5165, 0.963], ["O", 0.9106, 0.149, 0.7351], ["Ge", 0.7507, 0.7598, 0.6297], ["O", 0.995, 0.3327, 0.8878], ["O", 0.9562, 0.4306, 0.6106], ["O", 0.2898, 0.9864, 0.6521], ["O", 0.8441, 0.4317, 0.6558], ["O", 0.5876, 0.7411, 0.6187], ["O", 0.1884, 0.8513, 0.9642], ["Si", 0.052, 0.2433, 0.8715], ["Ge", 0.4246, 0.7052, 0.633], ["Ge", 0.6816, 0.0034, 0.9498], ["O", 0.1352, 0.5663, 0.7669], ["O", 0.7003, 0.8914, 0.864], ["Ge", 0.5231, 0.2662, 0.6318], ["O", 0.5879, 0.7144, 0.8236], ["O", 0.2573, 0.3158, 0.747], ["Ge", 0.2899, 0.216, 0.8951], ["O", 0.3194, 0.1626, 0.7807], ["O", 0.201, 0.8563, 0.6062], ["O", 0.5617, 0.156, 0.6511], ["O", 0.1563, 0.3599, 0.7], ["O", 0.0797, 0.8138, 0.8586], ["Ge", 0.1941, 0.9018, 0.8855], ["O", 0.1726, 0.5943, 0.8948], ["Ge", 0.4224, 0.5841, 0.9438], ["O", 0.6453, 0.6197, 0.7782], ["O", 0.3197, 0.5612, 0.7305], ["O", 0.9385, 0.3747, 0.798], ["Ge", 0.8538, 0.5107, 0.9439]]}, "structure_after_r2scan": {"lattice_angstrom": [[9.567, 5.524, 0.0], [-9.567, 5.524, 0.0], [0.0, 0.0, 49.107]], "sites_fractional": [["Ga", 0.9932, 0.5006, 0.5726], ["Ga", 0.1644, 0.8301, 0.5699], ["Ga", 0.9961, 0.992, 0.576], ["Ga", 0.1637, 0.335, 0.5699], ["Ga", 0.3315, 0.6685, 0.5704], ["Ga", 0.3347, 0.1663, 0.5699], ["Ga", 0.485, 0.4898, 0.5714], ["Ga", 0.6752, 0.8276, 0.5721], ["Ga", 0.4967, 0.9947, 0.5722], ["Ga", 0.6654, 0.3338, 0.5693], ["Ga", 0.8381, 0.6704, 0.5716], ["Ga", 0.8332, 0.1631, 0.5703], ["N", 0.1613, 0.6624, 0.5581], ["N", 0.335, 0.9999, 0.5576], ["N", 0.1655, 0.1666, 0.5598], ["N", 0.3284, 0.5008, 0.5573], ["N", 0.5063, 0.8321, 0.5592], ["N", 0.4981, 0.3316, 0.5579], ["N", 0.6585, 0.6527, 0.5593], ["N", 0.8358, 0.9986, 0.5583], ["N", 0.6644, 0.1645, 0.5594], ["N", 0.8293, 0.496, 0.557], ["N", 0.0009, 0.8357, 0.5578], ["N", 0.9979, 0.3349, 0.5579], ["Ga", 0.1651, 0.6654, 0.5186], ["Ga", 0.3339, 0.9999, 0.5183], ["Ga", 0.1653, 0.1657, 0.5193], ["Ga", 0.3327, 0.5003, 0.5181], ["Ga", 0.5017, 0.8335, 0.5191], ["Ga", 0.4998, 0.3335, 0.5181], ["Ga", 0.6657, 0.6645, 0.5191], ["Ga", 0.8345, 0.9996, 0.5189], ["Ga", 0.6663, 0.166, 0.5189], ["Ga", 0.8337, 0.4999, 0.5181], ["Ga", 0.0001, 0.8346, 0.5187], ["Ga", 0.9998, 0.3343, 0.5185], ["N", 0.0, 0.5, 0.5054], ["N", 0.1667, 0.8333, 0.5054], ["N", 0.0, 0.0, 0.5054], ["N", 0.1667, 0.3333, 0.5054], ["N", 0.3333, 0.6667, 0.5054], ["N", 0.3333, 0.1667, 0.5054], ["N", 0.5, 0.5, 0.5054], ["N", 0.6667, 0.8333, 0.5054], ["N", 0.5, 0.0, 0.5054], ["N", 0.6667, 0.3333, 0.5054], ["N", 0.8333, 0.6667, 0.5054], ["N", 0.8333, 0.1667, 0.5054], ["Ga", 0.0, 0.5, 0.4656], ["Ga", 0.1667, 0.8333, 0.4656], ["Ga", 0.0, 0.0, 0.4656], ["Ga", 0.1667, 0.3333, 0.4656], ["Ga", 0.3333, 0.6667, 0.4656], ["Ga", 0.3333, 0.1667, 0.4656], ["Ga", 0.5, 0.5, 0.4656], ["Ga", 0.6667, 0.8333, 0.4656], ["Ga", 0.5, 0.0, 0.4656], ["Ga", 0.6667, 0.3333, 0.4656], ["Ga", 0.8333, 0.6667, 0.4656], ["Ga", 0.8333, 0.1667, 0.4656], ["N", 0.1667, 0.6667, 0.4525], ["N", 0.3333, 1.0, 0.4525], ["N", 0.1667, 0.1667, 0.4525], ["N", 0.3333, 0.5, 0.4525], ["N", 0.5, 0.8333, 0.4525], ["N", 0.5, 0.3333, 0.4525], ["N", 0.6667, 0.6667, 0.4525], ["N", 0.8333, 1.0, 0.4525], ["N", 0.6667, 0.1667, 0.4525], ["N", 0.8333, 0.5, 0.4525], ["N", 0.0, 0.8333, 0.4525], ["N", 1.0, 0.3333, 0.4525], ["Ga", 0.1667, 0.6667, 0.4127], ["Ga", 0.3333, 1.0, 0.4127], ["Ga", 0.1667, 0.1667, 0.4127], ["Ga", 0.3333, 0.5, 0.4127], ["Ga", 0.5, 0.8333, 0.4127], ["Ga", 0.5, 0.3333, 0.4127], ["Ga", 0.6667, 0.6667, 0.4127], ["Ga", 0.8333, 1.0, 0.4127], ["Ga", 0.6667, 0.1667, 0.4127], ["Ga", 0.8333, 0.5, 0.4127], ["Ga", 0.0, 0.8333, 0.4127], ["Ga", 1.0, 0.3333, 0.4127], ["N", 0.0, 0.5, 0.3997], ["N", 0.1667, 0.8333, 0.3997], ["N", 0.0, 0.0, 0.3997], ["N", 0.1667, 0.3333, 0.3997], ["N", 0.3333, 0.6667, 0.3997], ["N", 0.3333, 0.1667, 0.3997], ["N", 0.5, 0.5, 0.3997], ["N", 0.6667, 0.8333, 0.3997], ["N", 0.5, 0.0, 0.3997], ["N", 0.6667, 0.3333, 0.3997], ["N", 0.8333, 0.6667, 0.3997], ["N", 0.8333, 0.1667, 0.3997], ["Ga", 0.0, 0.5, 0.3598], ["Ga", 0.1667, 0.8333, 0.3598], ["Ga", 0.0, 0.0, 0.3598], ["Ga", 0.1667, 0.3333, 0.3598], ["Ga", 0.3333, 0.6667, 0.3598], ["Ga", 0.3333, 0.1667, 0.3598], ["Ga", 0.5, 0.5, 0.3598], ["Ga", 0.6667, 0.8333, 0.3598], ["Ga", 0.5, 0.0, 0.3598], ["Ga", 0.6667, 0.3333, 0.3598], ["Ga", 0.8333, 0.6667, 0.3598], ["Ga", 0.8333, 0.1667, 0.3598], ["N", 0.1667, 0.6667, 0.3468], ["N", 0.3333, 1.0, 0.3468], ["N", 0.1667, 0.1667, 0.3468], ["N", 0.3333, 0.5, 0.3468], ["N", 0.5, 0.8333, 0.3468], ["N", 0.5, 0.3333, 0.3468], ["N", 0.6667, 0.6667, 0.3468], ["N", 0.8333, 1.0, 0.3468], ["N", 0.6667, 0.1667, 0.3468], ["N", 0.8333, 0.5, 0.3468], ["N", 0.0, 0.8333, 0.3468], ["N", 1.0, 0.3333, 0.3468], ["H", 0.3333, 1.0, 0.326], ["H", 0.1667, 0.1667, 0.326], ["H", 0.3333, 0.5, 0.326], ["H", 0.5, 0.8333, 0.326], ["H", 0.6667, 0.6667, 0.326], ["H", 0.6667, 0.1667, 0.326], ["H", 0.8333, 0.5, 0.326], ["H", 0.0, 0.8333, 0.326], ["H", 1.0, 0.3333, 0.326], ["Ga", 0.9981, 0.5006, 0.9997], ["Ga", 0.1715, 0.836, 0.0004], ["Ga", 0.0019, 0.0008, 0.9998], ["Ga", 0.1614, 0.3311, 0.0041], ["Ga", 0.3346, 0.6685, 0.0005], ["Ga", 0.3365, 0.1733, 0.0001], ["Ga", 0.5021, 0.5037, 0.0018], ["Ga", 0.6693, 0.8397, 0.9994], ["Ga", 0.5031, 0.002, 0.998], ["Ga", 0.6691, 0.3357, 0.0001], ["Ga", 0.8395, 0.672, 1.0], ["Ga", 0.8383, 0.1711, 0.9988], ["N", 0.1667, 0.6664, 0.0128], ["N", 0.3388, 0.0067, 0.0119], ["N", 0.1696, 0.1646, 0.0142], ["N", 0.3339, 0.4996, 0.0135], ["N", 0.5001, 0.8351, 0.0133], ["N", 0.504, 0.3374, 0.0129], ["N", 0.6712, 0.6714, 0.0119], ["N", 0.8379, 0.0036, 0.0131], ["N", 0.6683, 0.1708, 0.0125], ["N", 0.8313, 0.5034, 0.013], ["N", 0.0026, 0.8341, 0.0136], ["N", 0.9971, 0.3371, 0.0143], ["Ga", 0.1664, 0.6662, 0.0526], ["Ga", 0.3349, 0.0012, 0.0522], ["Ga", 0.1668, 0.165, 0.0534], ["Ga", 0.3334, 0.5005, 0.0533], ["Ga", 0.5002, 0.8341, 0.0526], ["Ga", 0.5007, 0.3333, 0.053], ["Ga", 0.6684, 0.6685, 0.0525], ["Ga", 0.8342, 0.0009, 0.0525], ["Ga", 0.6669, 0.1669, 0.0522], ["Ga", 0.833, 0.5004, 0.0528], ["Ga", 0.0003, 0.8336, 0.0529], ["Ga", 0.998, 0.3334, 0.0534], ["N", 0.0, 0.5, 0.0659], ["N", 0.1667, 0.8333, 0.0659], ["N", 0.0, 0.0, 0.0659], ["N", 0.1667, 0.3333, 0.0659], ["N", 0.3333, 0.6667, 0.0659], ["N", 0.3333, 0.1667, 0.0659], ["N", 0.5, 0.5, 0.0659], ["N", 0.6667, 0.8333, 0.0659], ["N", 0.5, 0.0, 0.0659], ["N", 0.6667, 0.3333, 0.0659], ["N", 0.8333, 0.6667, 0.0659], ["N", 0.8333, 0.1667, 0.0659], ["Ga", 0.0, 0.5, 0.1058], ["Ga", 0.1667, 0.8333, 0.1058], ["Ga", 0.0, 0.0, 0.1058], ["Ga", 0.1667, 0.3333, 0.1058], ["Ga", 0.3333, 0.6667, 0.1058], ["Ga", 0.3333, 0.1667, 0.1058], ["Ga", 0.5, 0.5, 0.1058], ["Ga", 0.6667, 0.8333, 0.1058], ["Ga", 0.5, 0.0, 0.1058], ["Ga", 0.6667, 0.3333, 0.1058], ["Ga", 0.8333, 0.6667, 0.1058], ["Ga", 0.8333, 0.1667, 0.1058], ["N", 0.1667, 0.6667, 0.1188], ["N", 0.3333, 1.0, 0.1188], ["N", 0.1667, 0.1667, 0.1188], ["N", 0.3333, 0.5, 0.1188], ["N", 0.5, 0.8333, 0.1188], ["N", 0.5, 0.3333, 0.1188], ["N", 0.6667, 0.6667, 0.1188], ["N", 0.8333, 1.0, 0.1188], ["N", 0.6667, 0.1667, 0.1188], ["N", 0.8333, 0.5, 0.1188], ["N", 0.0, 0.8333, 0.1188], ["N", 1.0, 0.3333, 0.1188], ["Ga", 0.1667, 0.6667, 0.1587], ["Ga", 0.3333, 1.0, 0.1587], ["Ga", 0.1667, 0.1667, 0.1587], ["Ga", 0.3333, 0.5, 0.1587], ["Ga", 0.5, 0.8333, 0.1587], ["Ga", 0.5, 0.3333, 0.1587], ["Ga", 0.6667, 0.6667, 0.1587], ["Ga", 0.8333, 1.0, 0.1587], ["Ga", 0.6667, 0.1667, 0.1587], ["Ga", 0.8333, 0.5, 0.1587], ["Ga", 0.0, 0.8333, 0.1587], ["Ga", 1.0, 0.3333, 0.1587], ["N", 0.0, 0.5, 0.1717], ["N", 0.1667, 0.8333, 0.1717], ["N", 0.0, 0.0, 0.1717], ["N", 0.1667, 0.3333, 0.1717], ["N", 0.3333, 0.6667, 0.1717], ["N", 0.3333, 0.1667, 0.1717], ["N", 0.5, 0.5, 0.1717], ["N", 0.6667, 0.8333, 0.1717], ["N", 0.5, 0.0, 0.1717], ["N", 0.6667, 0.3333, 0.1717], ["N", 0.8333, 0.6667, 0.1717], ["N", 0.8333, 0.1667, 0.1717], ["Ga", 0.0, 0.5, 0.2116], ["Ga", 0.1667, 0.8333, 0.2116], ["Ga", 0.0, 0.0, 0.2116], ["Ga", 0.1667, 0.3333, 0.2116], ["Ga", 0.3333, 0.6667, 0.2116], ["Ga", 0.3333, 0.1667, 0.2116], ["Ga", 0.5, 0.5, 0.2116], ["Ga", 0.6667, 0.8333, 0.2116], ["Ga", 0.5, 0.0, 0.2116], ["Ga", 0.6667, 0.3333, 0.2116], ["Ga", 0.8333, 0.6667, 0.2116], ["Ga", 0.8333, 0.1667, 0.2116], ["N", 0.1667, 0.6667, 0.2246], ["N", 0.3333, 1.0, 0.2246], ["N", 0.1667, 0.1667, 0.2246], ["N", 0.3333, 0.5, 0.2246], ["N", 0.5, 0.8333, 0.2246], ["N", 0.5, 0.3333, 0.2246], ["N", 0.6667, 0.6667, 0.2246], ["N", 0.8333, 1.0, 0.2246], ["N", 0.6667, 0.1667, 0.2246], ["N", 0.8333, 0.5, 0.2246], ["N", 0.0, 0.8333, 0.2246], ["N", 1.0, 0.3333, 0.2246], ["H", 0.3333, 1.0, 0.2454], ["H", 0.1667, 0.1667, 0.2454], ["H", 0.3333, 0.5, 0.2454], ["H", 0.5, 0.8333, 0.2454], ["H", 0.6667, 0.6667, 0.2454], ["H", 0.6667, 0.1667, 0.2454], ["H", 0.8333, 0.5, 0.2454], ["H", 0.0, 0.8333, 0.2454], ["H", 1.0, 0.3333, 0.2454], ["Si", 0.6634, 0.5135, 0.7625], ["O", 0.2089, 0.6864, 0.8394], ["Ge", 0.2798, 0.7101, 0.8722], ["O", 0.7293, 0.5862, 0.7335], ["O", 0.6291, 0.3743, 0.6972], ["Si", 0.977, 0.3054, 0.6211], ["O", 0.0214, 0.0879, 0.6906], ["Si", 0.9849, 0.4832, 0.8889], ["O", 0.4464, 0.0415, 0.7678], ["O", 0.6693, 0.5295, 0.9229], ["O", 0.8798, 0.6788, 0.9592], ["Si", 0.4953, 0.9312, 0.7577], ["O", 0.742, 0.6046, 0.6397], ["O", 0.2838, 0.4137, 0.9294], ["O", 0.0056, 0.2735, 0.8388], ["Ge", 0.9014, 0.6377, 0.7231], ["O", 0.1473, 0.1358, 0.9206], ["O", 0.9813, 0.2858, 0.6537], ["O", 0.3041, 0.6656, 0.6068], ["O", 0.0735, 0.2153, 0.7896], ["O", 0.2543, 0.0784, 0.8753], ["O", 0.8097, 0.8679, 0.6584], ["Si", 0.7432, 0.1565, 0.7301], ["O", 0.7836, 0.4822, 0.7769], ["Ge", 0.6546, 0.66, 0.9053], ["O", 0.4387, 0.3056, 0.9087], ["O", 0.5774, 0.8741, 0.7777], ["O", 0.8691, 0.1624, 0.6068], ["Si", 0.7511, 0.2893, 0.7861], ["O", 0.398, 0.4164, 0.6054], ["Ge", 0.0898, 0.2467, 0.6733], ["Si", 0.2745, 0.414, 0.7199], ["Ge", 0.9835, 0.5826, 0.778], ["O", 0.6922, 0.0173, 0.9141], ["O", 0.4338, 0.8316, 0.6565], ["O", 0.3486, 0.795, 0.75], ["Ge", 0.0426, 0.6698, 0.8403], ["O", 0.6611, 0.3742, 0.9593], ["O", 0.3702, 0.1596, 0.6093], ["Ge", 0.7781, 0.9608, 0.8925], ["O", 0.7374, 0.2595, 0.7531], ["O", 0.6143, 0.6364, 0.6854], ["O", 0.196, 0.2989, 0.8741], ["O", 0.9482, 0.4697, 0.9639], ["Ge", 0.8249, 0.5107, 0.6258], ["Si", 0.2818, 0.6306, 0.7568], ["O", 0.7976, 0.88, 0.7177], ["O", 0.3267, 0.6486, 0.9634], ["O", 0.143, 0.358, 0.6097], ["O", 0.6619, 0.3662, 0.6091], ["O", 0.0131, 0.9768, 0.9627], ["O", 0.0974, 0.2685, 0.9699], ["O", 0.5004, 0.9782, 0.609], ["O", 0.3402, 0.5337, 0.6487], ["O", 0.939, 0.0842, 0.8793], ["Ge", 0.5381, 0.7066, 0.7892], ["O", 0.219, 0.2639, 0.6501], ["O", 0.8823, 0.4914, 0.9116], ["O", 0.0009, 0.6812, 0.807], ["O", 0.0036, 0.7053, 0.7518], ["Si", 0.5677, 0.7287, 0.8557], ["O", 0.353, 0.2398, 0.9619], ["O", 0.8159, 0.8287, 0.5984], ["Ge", 0.7847, 0.7785, 0.6893], ["O", 0.9203, 0.7408, 0.6945], ["Si", 0.1653, 0.1862, 0.767], ["Si", 0.2891, 0.3974, 0.629], ["O", 0.0781, 0.0337, 0.6118], ["O", 0.938, 0.5178, 0.8595], ["O", 0.5263, 0.3595, 0.7583], ["Ge", 0.518, 0.3813, 0.9407], ["O", 0.601, 0.2531, 0.8002], ["O", 0.601, 0.0065, 0.7323], ["O", 0.9223, 0.639, 0.6022], ["O", 0.7771, 0.1579, 0.7981], ["O", 0.6193, 0.6288, 0.8705], ["O", 0.4132, 0.677, 0.8677], ["O", 0.4883, 0.3785, 0.6521], ["O", 0.0611, 0.0489, 0.7485], ["O", 0.0605, 0.8417, 0.9131], ["O", 0.3131, 0.8716, 0.8851], ["O", 0.5125, 0.6741, 0.918], ["O", 0.7569, 0.2158, 0.6993], ["Ge", 0.5406, 0.4547, 0.6847], ["O", 0.8144, 0.1518, 0.9625], ["Ge", 0.9557, 0.2528, 0.8053], ["O", 0.9165, 0.4973, 0.7108], ["O", 0.5203, 0.0055, 0.9611], ["Ge", 0.4604, 0.2014, 0.7768], ["Ge", 0.4378, 0.9781, 0.6413], ["O", 0.361, 0.6031, 0.7822], ["Ge", 0.9458, 0.0435, 0.7234], ["O", 0.8, 0.8281, 0.9082], ["Ge", 0.0404, 0.8497, 0.9479], ["Ge", 0.2029, 0.2517, 0.9474], ["Ge", 0.7843, 0.3781, 0.6891], ["Ge", 0.2031, 0.9957, 0.6223], ["O", 0.393, 0.3963, 0.7045], ["O", 0.6625, 0.8492, 0.9625], ["O", 0.5004, 0.511, 0.9627], ["O", 0.883, 0.148, 0.7363], ["Ge", 0.7429, 0.758, 0.6301], ["O", 0.9725, 0.331, 0.8884], ["O", 0.9492, 0.4311, 0.6102], ["O", 0.2841, 0.9849, 0.6522], ["O", 0.8315, 0.4267, 0.6555], ["O", 0.5786, 0.7359, 0.6193], ["O", 0.1744, 0.8396, 0.9635], ["Si", 0.0288, 0.2465, 0.8703], ["Ge", 0.4163, 0.7013, 0.6335], ["Ge", 0.6701, 0.0028, 0.9497], ["O", 0.12, 0.5572, 0.7653], ["O", 0.6718, 0.8905, 0.8639], ["Ge", 0.5156, 0.2658, 0.6318], ["O", 0.5689, 0.7128, 0.8235], ["O", 0.233, 0.3176, 0.7468], ["Ge", 0.2675, 0.2176, 0.8939], ["O", 0.2863, 0.1638, 0.7819], ["O", 0.1943, 0.8542, 0.6062], ["O", 0.5558, 0.1564, 0.6509], ["O", 0.1437, 0.3674, 0.6994], ["O", 0.0537, 0.8125, 0.858], ["Ge", 0.1712, 0.9025, 0.8845], ["O", 0.1494, 0.5943, 0.8947], ["Ge", 0.3999, 0.5772, 0.9436], ["O", 0.628, 0.6219, 0.778], ["O", 0.3148, 0.5681, 0.7297], ["O", 0.923, 0.4004, 0.796], ["Ge", 0.8395, 0.507, 0.9448]]}, "definitions": "The barrier for holes is the channel's valence edge less the insulator's, and that for electrons is the insulator's conduction edge less the channel's. By our own rule, the glass's valence edge passes over one filled level for every 20 anions, which in oxides usually puts it 0.2 to 0.7 eV under the highest, and with nitrogen can put it further. Its conduction edge passes over up to as many empty levels that are spread over fewer than ten atoms.", "notes_on_the_results": {"known_limit": "Against 12 measured cases on GaN and SiC, ten of this method's conduction edges were within about 0.8 eV, as often high as low. MgO's was about 3 eV too low, and that of an oxide of Al and Ti 1.5 eV too high. So a change in the barrier for electrons between insulators was no better than predicting none. "}, "run_times": ["r²SCAN and HSE06 on the channel's crystal (4 atoms): 11 s on 16 vCPUs (Intel Xeon).", "melt, quench and vibrations of the glass with PET-MAD, 6 runs (111 atoms): 1,515 to 1,641 s each on 4 vCPUs (AMD EPYC).", "r²SCAN relaxation of the glass in the DFT code, 6 runs (111 atoms): 100 to 684 s each on 16 vCPUs (AMD EPYC).", "levels of the glass in the DFT code, once with HSE06 and twice with dielectric-dependent PBE0, 6 runs (111 atoms): 326 to 715 s each on 16 vCPUs (AMD EPYC, Intel Xeon).", "melt and quench of the insulator on the channel with PET-MAD, 10 runs (297 atoms): 781 to 1,289 s each on 16 vCPUs (AMD EPYC, Intel Xeon).", "r²SCAN relaxation of the stack in the DFT code, 10 runs (387 atoms): 376 to 726 s each on 16 vCPUs (AMD EPYC)."]}